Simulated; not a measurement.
{"formula": "NbMo3Ga2C2", "space_group": "P3m1", "property": "Bader charges", "method": {"name": "r²SCAN, with Bader's analysis of the density", "program": "our DFT code", "known_error": "In our tests on over 100 crystals, our DFT code's and VASP's mean charges of an element differed by 0.01 e in the median, and by about 0.3 e at most, in perchlorates, where our DFT code's match a calculation with all the electrons."}, "notes": ["Sites are numbered by element in the order of the structure's list, and are given only where an element's atoms differ by 0.05 e or more.", "A Bader charge is not an oxidation state: in a salt it's usually smaller, and in an alloy it also counts how the atoms share the space.", "Our own script averages the atoms' charges, and gives any maximum of the density on a bond between two like atoms of a non-metal or metalloid to those atoms.", "Electrons between the atoms, as in an electride, count as an atom's unless the density has a maximum there."], "structure": {"cell": {"a": 3.09, "c": 13.103}, "sites": [["Nb", "1a", 0, 0, 0], ["Mo", "1a", 0, 0, 0.325], ["Mo", "1b", "1/3", "2/3", 0.4997], ["Mo", "1b", "1/3", "2/3", 0.8184], ["Ga", "1a", 0, 0, 0.6585], ["Ga", "1b", "1/3", "2/3", 0.1668], ["C", "1c", "2/3", "1/3", 0.4122], ["C", "1c", "2/3", "1/3", 0.9045]], "relaxed_in": "r²SCAN", "starting_structure": "a calculated one from the Open Quantum Materials Database"}, "values": {"mean_charges_e": {"Nb": 1.24, "Mo": 0.87, "Ga": -0.36, "C": -1.56}, "charges_of_unlike_sites_e": {"Ga1": -0.27, "Ga2": -0.44, "C1": -1.47, "C2": -1.65}, "mean_basin_volumes_Å3": {"Nb": 13.5, "Mo": 13.9, "Ga": 17.0, "C": 9.6}}, "ground_state": {"method": "r²SCAN", "program": "our DFT code", "energy_above_hull_meV_per_atom": 51, "magnetic_order": "none"}, "run_times": {"this_property": ["Our DFT code, r²SCAN single point with Bader charges (8 atoms, 972 k-points): 30 s on 4 vCPUs (AMD EPYC)."]}}